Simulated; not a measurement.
{"formula": "CuGaS2", "space_group": "I-42d", "property": "relaxed structure and ground state", "method": {"name": "BLYP", "program": "dft", "in_general": "The crystal is relaxed with density functional theory in a plane-wave PAW code, using BLYP, a GGA functional, with spin. DFT starts from a learned potential's guess (PET-MAD or PET-OMat) where that lies near the starting structure, and from the starting structure too where the guess goes far. A few collinear magnetic orders are tried wherever a moment survives, and the relaxation keeps the starting symmetry unless such an order lowers it. All this is at 0 K, for perfectly ordered crystals, without zero-point energy, spin–orbit coupling, a Hubbard U or long-range dispersion forces."}, "values": {"volume_Å3_per_atom": 20.38, "density_g_per_cm3": 4.02, "formation_energy_eV_per_atom": -0.609, "band_gap_eV": 0.36, "least_direct_gap_eV": 0.36, "magnetic_order": "none"}, "structure": {"cell": {"a": 5.484, "c": 10.842}, "sites": [["Cu", "4a", 0, 0, 0], ["Ga", "4b", 0, 0, 0.5], ["S", "8d", 0.2506, 0.25, 0.125]], "relaxed_in": "BLYP", "starting_structure": "a measured one from the Crystallography Open Database", "before_relaxation": {"space_group": "I-42d", "cell": {"a": 5.347, "c": 10.474}, "sites": [["Cu", "4a", 0, 0, 0], ["Ga", "4b", 0, 0, 0.5], ["S", "8d", 0.2538, 0.25, 0.125]]}}, "measured": ["Measured at an unlisted temperature: a = 5.347 Å and c = 10.474 Å (Abrahams and Bernstein, The Journal of Chemical Physics, 1973; COD 9009886). The relaxed volume is 8.9% larger. In the measured cell, the relaxed fractional coordinates put every atom within 0.02 Å of its measured place."], "notes_on_the_results": {"notes": ["Relaxed CuGaS₂: space group I-42d, 8 atoms in the primitive cell, 20.38 Å³ per atom, 4.02 g/cm³", "Neighbours: Cu has 4 S at 2.37 Å [CuS₄ tetrahedron]. Ga has 4 S at 2.36 Å [GaS₄ tetrahedron]. S has 2 Ga at 2.36 Å and 2 Cu at 2.37 Å. The shortest Cu–Cu distance is 3.86 Å, Cu–Ga 3.86 Å and Ga–Ga 3.86 Å.", "Formation energy: −0.609 eV per atom, from fcc Cu (space group Fm-3m), α-Ga (space group Cmce) and orthorhombic S₈ (space group Fddd).", "Magnetism: no moments survive from a start with parallel spins.", "Band gap (BLYP): 0.36 eV, direct, at Γ."]}, "run_times": {"this_calculation": ["BLYP single point, 5 runs (8 atoms): from 3 s (75 k-points, light settings) to 6 s (75 k-points, spin-polarised) on 4 vCPUs, summing to 23 s.", "BLYP relaxation (8 atoms, 147 k-points, 6 steps): 82 s on 4 vCPUs (Intel Xeon).", "BLYP single point with band energies, 3 runs (8 atoms, 147 k-points): from 4 s (bands at 3 k-points) to 33 s (bands at 90 k-points) on 4 vCPUs, summing to 43 s.", "Together these used 9.9 vCPU-minutes."]}}